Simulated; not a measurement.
{"formula": "BaNbF6", "space_group": "P-1", "property": "a calculation that gave no result", "of": {"calculation": "magnetocrystalline anisotropy", "settings": {"functional": "r2SCAN", "self-consistent": false}}, "method": {"name": "magnetocrystalline anisotropy, for the crystal as relaxed in r²SCAN", "program": "dft"}, "notes": ["The remaining notes are on the crystal's structure and ground state.", "r²SCAN can choose the wrong magnetic order, or give one to a crystal that really has none."], "caution": "The crystal's structure or ground state is in some doubt; see the notes after the results.", "structure": {"cell": {"a": 4.82, "b": 4.842, "c": 5.17, "alpha": 83.63, "beta": 97.1, "gamma": 82.55}, "sites": [["Ba", "1a", 0, 0, 0], ["Nb", "1h", 0.5, 0.5, 0.5], ["F", "2i", 0.1668, 0.728, 0.5734], ["F", "2i", 0.26, 0.4397, 0.1693], ["F", "2i", 0.435, 0.1632, 0.739]], "relaxed_in": "r²SCAN", "starting_structure": "a calculated one from the Alexandria database"}, "ground_state": {"method": "r²SCAN", "program": "dft", "energy_above_hull_meV_per_atom": 33, "magnetic_order": "antiferromagnetic", "kind_of_order_is_decided_in_this_method": false}, "notes_on_the_results": {"notes": ["The anisotropy is not settled, since second variation couldn't be solved, and self-consistent runs alone aren't made for an order of so low a symmetry. The finest k-mesh has 72 points, with a smearing of 0.05 eV.", "The remaining notes are on the crystal's structure and ground state.", "The crystal's relaxation moved far from the starting structure.", "The magnetic order is undecided, since the lowest states are too close to rank with confidence.", "The gap depends on the order: in r²SCAN and on the same k-points, another state, with a net moment of 1.0 μB per formula unit, has a gap that is 0.08 eV narrower.", "Without a U, the gap in r²SCAN of a compound with moments on an open d shell can be several times too narrow."]}, "run_times": {"this_calculation": ["r²SCAN single point with force-theorem magnetic anisotropy, stopped by an error (16 atoms, 72 k-points, spin-polarised): 30 s on 16 vCPUs (Intel Xeon).", "r²SCAN single point (16 atoms, 72 k-points, spin-polarised): 19 s on 16 vCPUs (Intel Xeon).", "pymatgen, Ewald sums of magnetic dipoles: 1 s on 4 vCPUs (Intel Xeon).", "Together these used 13 vCPU-minutes."]}}